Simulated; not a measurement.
{"formula": "CeMg2TiN4", "space_group": "Pmn2_1", "property": "refractive index and optical absorption", "method": {"name": "r²SCAN by independent particles, moved to HSE06's gap, without excitons, local fields, phonons or spin–orbit coupling", "program": "dft", "known_error": "In our tests on 54 crystals with direct gaps over 1.2 eV, it missed the refractive index measured below the gap by 3% on average, while Abbe numbers were about a quarter too high, and absorption near the edge was often only half the measured."}, "notes": ["r²SCAN misplaces the f levels of Ce, so the transitions from or to them are unreliable.", "The onsets share the error of HSE06's gap. In our three tests on gaps that end in an empty f level, HSE06 without spin–orbit coupling lay 0 to 1.1 eV above the measured optical gap.", "Coordinates of k are in the reciprocal axes of the conventional cell.", "The remaining notes are on the crystal's structure and ground state.", "The gap in r²SCAN is typically 20 to 30% too narrow, by our tests."], "structure": {"cell": {"a": 7.492, "b": 6.283, "c": 4.596}, "sites": [["Ce", "2a", 0, 0.1767, 0], ["Mg", "4b", 0.241, 0.6647, 0.0024], ["Ti", "2a", 0, 0.8103, 0.5302], ["N", "2a", 0, 0.1317, 0.4968], ["N", "2a", 0, 0.825, 0.9558], ["N", "4b", 0.2251, 0.6658, 0.4832]], "relaxed_in": "r²SCAN", "starting_structure": "a calculated one from the Alexandria database"}, "values": {"refractive_index_at_long_wavelengths": 2.54, "electronic_permittivity": 6.46, "refractive_index_at_589_nm": 2.74, "refractive_index_at_589_nm_by_polarisation": {"along a": 2.81, "along b": 2.6, "along c": 2.81}, "birefringence_at_long_wavelengths": 0.168, "birefringence_at_589_nm": 0.217, "abbe_number": 8.3, "onset_of_direct_absorption_at_1_per_μm_eV": 2.93, "onset_above_band_gap_eV": 0.17, "onset_of_direct_absorption_at_10_per_μm_eV": 3.07, "direct_absorption_at_589_nm_per_μm": 0, "efficiency_of_an_ideal_solar_cell_0.5_μm_thick_by_direct_absorption_percent": 5.4}, "ground_state": {"method": "r²SCAN", "program": "dft", "energy_above_hull_meV_per_atom": 65, "magnetic_order": "none"}, "notes_on_the_results": {"notes": ["Every transition is moved up by 1.16 eV, which makes the least direct gap 2.76 eV, as in HSE06. That is also its band gap.", "The transition across r²SCAN's least direct gap, at the zone-boundary point k = (0, 0.5, 0), is forbidden or nearly so: its Kane energy 2|p|²/m is under 0.01 eV. The first transition at that point whose mean Kane energy is 1 eV or more lies 2.39 eV higher.", "Some polarisation reaches 1 per μm at 2.90 eV, and at 3.00 eV all of them do, a spread of 0.10 eV. By axis, it is first reached at 2.90 eV along a, 3.00 eV along b and 2.97 eV along c.", "Up to 10 eV, the mean ε₂, smoothed by 0.1 eV, has peaks of 7.1 at 3.5 eV, 6.9 at 5.3 eV and 7.3 at 6.2 eV.", "Sunlight (AM1.5G) offers 3.4 mA/cm² above the band gap of 2.76 eV, of which a film 500 nm thick on a mirror, with no reflection at its front, absorbs 2.4. With only the radiative loss of a perfect absorber with that gap, a film's efficiency would be 5.4%.", "Spin–orbit coupling, which is left out, narrows the band gap by 0.06 eV, and may move the onsets by as much. The Abbe number would be lower, with the edge so near to blue light."]}, "run_times": {"this_property": ["HSE06 single point with band energies (16 atoms, 54 k-points, bands at 8 k-points): 3.2 min on 16 vCPUs (Intel Xeon).", "r²SCAN single point with independent-particle optics (16 atoms, 72 k-points, 146 bands, k·p interpolation between the k-points): 2.7 min on 4 vCPUs (Intel Xeon).", "r²SCAN single point with independent-particle optics (16 atoms, 72 k-points, 1 k-point for the optics, 57 empty bands): 61 s on 4 vCPUs (Intel Xeon).", "Together these used 66 vCPU-minutes."]}}